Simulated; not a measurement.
{"material": "amorphous Cu₅₆Y₂₁Si₁₅Al₈", "family": "amorphous metals", "design": {"base": "Cu", "second": "Si", "second_percent": 15, "third": "Al", "third_percent": 8, "fourth": "Y", "fourth_percent": 21}, "nominal_atomic_percent": {"Al": 8.0, "Cu": 56.0, "Si": 15.0, "Y": 21.0}, "method": "One cell of this glass, which learned potentials quenched from the melt and DFT then relaxed. One cell's values scatter about the glass's. So fast a quench leaves more disorder than a real glass has, and the composition may really crystallise or unmix. VASP then calculated the cells in r²SCAN at one k-point, without spin. A cell counts as relaxed if no force is over 0.15 eV/Å. For the moduli, our DFT code relaxed the atoms of this cell further, to a tolerance of 0.01 eV/Å, in r²SCAN at one k-point, at VASP's volume and with spin treated as in VASP. No atom moved by more than 0.06 Å. Our DFT code then relaxed the atoms again under each of six strains, at ±1%. A cell gives no moduli if an atom then moves by over 0.15 Å. One k-point is coarse for a metal, so a finer mesh could move the moduli either way. The moduli are Voigt's averages, an upper bound. Neighbours are counted within the mean of their solid-angle shells, and their means are over the atoms. The mean bond length averages each kind of bond's median. The formation energy is from the elements' crystals and molecules, whose runs had their own cutoff and k-meshes, with no correction.", "check_against_measurements": {"summary": "Against measurements on amorphous metals, this method's mean error, and its root-mean-square error in a change, were: density 3% high and 9% (31 cases); Young's modulus 9% low and 17% (58 cases, and 2 with no value). Over amorphous materials of all sorts, they were 1% high and 2% for 50 bond lengths, and 1% high and 13% for 53 coordination numbers. No formation energy or thermal conductivity was compared. Magnetisations were compared almost only for alloys rich in Fe, Co and Ni. The spins start parallel, so a dilute alloy can keep a moment here and really be no ferromagnet, as Co₄₅Y₅₅ did, with 0.12 T. Moduli for which DFT relaxed the atoms under strain, as here, weren't compared with measurements. In those that were, a learned potential proposed how the atoms shift, which relaxes them less fully, and so gives stiffer values. So this record's method is probably further below measured moduli, on average, than that comparison shows.", "properties": {"density": {"bar": "missed, with an error in a change of 9%, against a bar of 5.5% and 80% for predicting no change", "least_change_taken_as_resolved": "10%"}, "Young's modulus": {"bar": "unchecked", "least_change_taken_as_resolved": "22%"}}}, "atoms_in_the_cell": {"Al": 8, "Cu": 55, "Si": 15, "Y": 21}, "density_g_per_cm3": 6.189, "youngs_modulus_gpa": 74.857, "mean_coordination": 11.313, "mean_bond_length_angstrom": 2.808, "formation_energy_ev_per_atom": -0.295, "bulk_modulus_gpa": 99.294, "shear_modulus_gpa": 27.233, "failures": [], "structure_from_the_learned_potential": {"cubic_cell_side_angstrom": 11.756, "positions_angstrom": {"Al": [[1.281, 6.039, 2.036], [6.875, 10.434, 7.946], [5.351, 5.522, 8.104], [5.871, 9.284, 10.375], [10.239, 2.893, 7.986], [2.053, 1.672, 4.027], [1.987, 3.867, 10.248], [6.117, 2.641, 1.365]], "Cu": [[11.329, 3.041, 10.236], [2.665, 5.564, 0.136], [2.412, 3.162, 5.934], [3.889, 5.575, 5.994], [5.71, 5.12, 0.459], [6.933, 4.877, 9.973], [4.895, 11.229, 6.75], [5.612, 10.117, 0.939], [8.257, 6.66, 5.286], [11.385, 11.478, 0.962], [6.062, 6.835, 3.711], [8.645, 2.417, 6.057], [5.298, 8.536, 7.853], [9.73, 9.921, 0.003], [6.458, 1.379, 6.524], [8.314, 9.71, 9.771], [2.382, 6.475, 4.282], [10.363, 2.29, 2.286], [10.739, 8.104, 7.229], [1.672, 7.417, 6.778], [6.879, 4.778, 2.574], [10.527, 0.623, 6.687], [9.235, 0.277, 2.028], [2.564, 0.19, 8.027], [4.336, 4.771, 10.187], [2.873, 11.505, 5.519], [4.28, 1.805, 5.306], [1.323, 4.273, 3.791], [6.323, 0.258, 2.308], [2.815, 9.588, 7.453], [7.983, 8.471, 3.636], [10.35, 8.537, 9.643], [8.806, 2.218, 9.889], [7.295, 3.26, 8.18], [5.771, 6.862, 10.376], [3.54, 9.701, 11.511], [10.523, 6.513, 1.404], [5.964, 6.86, 6.192], [9.258, 4.828, 6.709], [2.762, 4.943, 8.054], [9.325, 10.211, 7.473], [1.759, 1.414, 10.008], [4.476, 10.716, 9.04], [4.098, 1.521, 2.512], [9.031, 4.402, 4.108], [5.839, 9.469, 3.257], [1.032, 2.873, 8.08], [6.981, 9.05, 5.87], [6.233, 2.7, 10.62], [8.064, 2.406, 3.06], [3.912, 3.39, 0.378], [6.295, 0.869, 8.955], [9.216, 4.667, 9.364], [2.078, 10.309, 9.687], [0.151, 5.146, 11.611]], "Si": [[1.132, 1.093, 6.528], [7.844, 10.166, 1.992], [11.489, 0.343, 3.31], [1.588, 11.394, 11.614], [1.436, 5.198, 6.083], [8.505, 0.783, 7.882], [10.198, 1.541, 11.718], [10.024, 6.479, 10.783], [5.021, 11.353, 4.352], [9.428, 8.892, 5.492], [6.11, 1.824, 4.027], [11.023, 4.491, 2.57], [0.765, 8.709, 8.614], [8.656, 6.321, 2.851], [1.481, 8.336, 3.248]], "Y": [[2.547, 10.803, 2.482], [8.83, 4.098, 0.493], [11.732, 5.715, 8.599], [7.804, 7.709, 0.477], [10.537, 9.33, 2.699], [8.048, 7.258, 8.223], [4.008, 8.616, 5.158], [4.163, 2.526, 8.187], [4.022, 4.27, 3.221], [6.553, 4.231, 5.531], [3.244, 7.45, 9.507], [4.226, 0.709, 11.348], [11.09, 11.514, 9.495], [7.627, 0.154, 11.386], [8.334, 11.523, 4.745], [0.698, 8.424, 11.682], [1.202, 2.432, 1.158], [11.168, 2.866, 5.056], [11.103, 6.565, 4.724], [4.113, 7.535, 1.557], [0.398, 10.109, 5.662]]}}, "structure_relaxed_by_dft": {"cubic_cell_side_angstrom": 11.719, "positions_angstrom": {"Al": [[1.245, 6.08, 2.032], [6.845, 10.419, 7.956], [5.408, 5.404, 8.083], [5.794, 9.234, 10.408], [10.201, 2.879, 7.933], [1.982, 1.666, 3.993], [1.996, 3.829, 10.227], [6.086, 2.655, 1.368]], "Cu": [[11.305, 3.027, 10.194], [2.673, 5.516, 0.194], [2.39, 3.104, 5.908], [3.872, 5.559, 6.026], [5.646, 5.125, 0.473], [6.938, 4.857, 10.019], [4.89, 11.164, 6.68], [5.56, 10.102, 0.981], [8.226, 6.63, 5.258], [11.377, 11.411, 0.926], [5.977, 6.854, 3.738], [8.609, 2.431, 6.052], [5.304, 8.503, 7.884], [9.656, 9.882, 0.021], [6.45, 1.375, 6.497], [8.233, 9.582, 9.764], [2.355, 6.482, 4.303], [10.31, 2.326, 2.275], [10.734, 8.188, 7.235], [1.706, 7.383, 6.774], [6.841, 4.822, 2.543], [10.483, 0.611, 6.659], [9.227, 0.285, 1.988], [2.586, 0.146, 7.898], [4.329, 4.702, 10.148], [2.857, 11.518, 5.444], [4.286, 1.816, 5.294], [1.281, 4.284, 3.768], [6.319, 0.277, 2.289], [2.9, 9.501, 7.487], [7.997, 8.395, 3.584], [10.32, 8.513, 9.653], [8.79, 2.168, 9.832], [7.226, 3.261, 8.177], [5.739, 6.826, 10.361], [3.515, 9.684, 11.464], [10.515, 6.475, 1.362], [5.948, 6.849, 6.212], [9.19, 4.817, 6.704], [2.761, 4.851, 8.046], [9.229, 10.197, 7.413], [1.757, 1.375, 9.911], [4.503, 10.743, 9.013], [4.051, 1.538, 2.513], [8.997, 4.404, 4.153], [5.872, 9.476, 3.276], [1.027, 2.867, 8.054], [6.977, 9.025, 5.881], [6.259, 2.679, 10.613], [8.045, 2.445, 3.066], [3.891, 3.383, 0.42], [6.294, 0.887, 8.953], [9.187, 4.626, 9.297], [2.073, 10.315, 9.635], [0.239, 5.213, 11.471]], "Si": [[1.103, 1.099, 6.499], [7.819, 10.126, 1.977], [11.435, 0.367, 3.27], [1.591, 11.378, 11.556], [1.475, 5.157, 6.056], [8.471, 0.799, 7.852], [10.166, 1.506, 11.697], [9.995, 6.418, 10.716], [4.997, 11.348, 4.308], [9.392, 8.863, 5.46], [6.067, 1.867, 3.954], [10.94, 4.515, 2.595], [0.798, 8.673, 8.616], [8.652, 6.255, 2.795], [1.503, 8.343, 3.282]], "Y": [[2.505, 10.8, 2.453], [8.847, 4.078, 0.479], [11.693, 5.689, 8.524], [7.804, 7.662, 0.449], [10.53, 9.292, 2.689], [8.057, 7.191, 8.204], [4.007, 8.602, 5.137], [4.152, 2.46, 8.176], [3.969, 4.305, 3.23], [6.52, 4.214, 5.504], [3.228, 7.35, 9.476], [4.219, 0.727, 11.338], [11.028, 11.463, 9.449], [7.565, 0.123, 11.346], [8.306, 11.513, 4.711], [0.709, 8.402, 11.642], [1.169, 2.408, 1.126], [11.112, 2.859, 5.028], [11.058, 6.562, 4.741], [4.126, 7.524, 1.524], [0.424, 10.068, 5.686]]}}, "run_times": ["tight r²SCAN relaxation in our DFT code, 6 runs (99 to 101 atoms): 29 to 90 s each on 16 vCPUs (AMD EPYC, Intel Xeon).", "r²SCAN relaxations in our DFT code at a strain of each sign, 20 runs (99 to 101 atoms): 44 to 165 s each on 16 vCPUs (AMD EPYC, Intel Xeon)."]}